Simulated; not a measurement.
{"formula": "Ca2SnO2S2", "space_group": "C2/m", "property": "Mössbauer parameters", "of": {"nucleus": "119Sn"}, "method": {"name": "r²SCAN", "program": "dft", "known_error": "In our tests its isomer shifts missed 27 measured ones by 0.12 mm/s on average, and its splittings were typically a quarter off, and too large for tin(II)."}, "notes": ["The parameters are for atoms at rest. Velocities are for the γ ray of 23.87 keV. The splitting has the sign of eQVzz, for the excited level's tabulated quadrupole moment Q of −132 mb (Stone, IAEA, INDC(NDS)-0833, 2021).", "The isomer shift is against CaSnO₃ or SnO₂, from the density at the nucleus by a straight line that is fitted to the measured shifts of 27 sites. How well it ranks similar crystals hasn't been tested.", "Spin–orbit coupling is left out, which can move the gradients at and beside Sn. In our tests it moved some heavy elements' by next to nothing, and Bi's in Bi₂Se₃ by over half.", "The remaining notes are on the crystal's structure and ground state.", "The gap in r²SCAN is typically 20 to 30% too narrow, by our tests."], "values": {"sites": {"Sn": {"isomer_shift_mm_per_s": 0.71, "quadrupole_splitting_mm_per_s": 1.71, "Vzz_1e21_V_per_m2": -20.7, "asymmetry": 0.04, "Vzz_axis": "towards a neighbouring O"}}}, "structure": {"cell": {"a": 11.977, "b": 3.708, "c": 6.76, "beta": 122.36}, "sites": [["Ca", "4i", 0.1956, 0, 0.7405], ["Sn", "2a", 0, 0, 0], ["O", "4i", 0.1849, 0, 0.0724], ["S", "4i", 0.436, 0, 0.6849]], "relaxed_in": "r²SCAN", "starting_structure": "a calculated one from the Alexandria database"}, "ground_state": {"method": "r²SCAN", "program": "dft", "energy_above_hull_meV_per_atom": 64, "magnetic_order": "none"}, "notes_on_the_results": {"notes": ["By Löwdin's projections, Sn's valence shell holds 0.99 s and 1.77 p electrons, of which the p orbital along the axis of Vzz holds 0.53 electrons, and the two across it 0.62 each on average. These counts move charge from anions to cations, so they compare only between sites with like neighbours, and to about 0.03 electron. In our tests an imbalance of under 0.2 electron followed the gradient poorly. In a few test crystals an s electron was worth about +3.6 mm/s of shift, and a p electron −0.4."]}, "run_times": {"this_property": ["r²SCAN single point with electric field gradients (7 atoms, 300 k-points): 10 s on 4 vCPUs (AMD EPYC).", "r²SCAN single point (7 atoms, 300 k-points): 12 s on 4 vCPUs (AMD EPYC).", "Together these used 88 vCPU-seconds."]}}